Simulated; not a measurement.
{"material": "ZrO2 with La on 12.5% of the cation sites and W on 6.25% of the cation sites, stress-free", "series": ["Fluorite oxides with 4 La on cation sites and 2 W on cation sites, in a cell of 32 formula units, stress-free: the host changes", "ZrO2 with 4 X on cation sites and 2 W on cation sites, in a cell of 32 formula units, stress-free: the element X changes", "ZrO2 with 2n La on cation sites and n W on cation sites, in a cell of 32 formula units, stress-free: the number n changes"], "method": "Plane-wave PAW DFT in our DFT code, with static nuclei, in a neutral periodic cell of 32 formula units, Zr26La4W2O64. Structures were searched with the learned potential PET-MAD, which also proposed the steps, and relaxed on r²SCAN+rVV10's forces at the k-point (¼, ¼, ¼). Values in r²SCAN, PBEsol and LDA are each relaxed again in that functional, on its own lattice, and HSE06's are single points on the r²SCAN+rVV10 structures. Energies, gaps and charges are taken on four k-points that include Γ, after a search for lower electronic states, which also tries spin in the main method, and in the others if the gap is narrow. A gap is between the last filled and the first empty level there, a defect's included. The smooth cutoff is centred at 570 eV, or 510 eV in HSE06. The cell's edges are free and its angles held. The polar phase's long axis is a, its polar and spacer layers alternate along b, and its polar axis is c. Space groups are those of the pure oxides. The starting state was tested for a plateau by relaxing its atoms further, towards 0.001 eV/Å, and then its cell if they moved, and any fall of over 0.5 meV per formula unit was kept. The reversed states and any minimum on a route weren't tested so. The cations are in one fixed quasi-random arrangement. Coordinations are Hoppe's effective ones, with their weighted bond lengths. The dopants' and vacancies' sites aren't searched again in the reversed state, so it can differ in energy. Uniform reversal is a climbing elastic band on which the rows of anions along c are held in step, as is the ions' net shift along a and b. The atoms are otherwise free. A barrier is its top over the starting state. That top wasn't tested for a second unstable direction, so a lower way may lie beside it. The polarisation is half the charge that a reversal moves along c, by Berry phases. Those phases, and the images' and the reversed state's energies, are at (¼, ¼, ¼). The steepest slope is the field along c at which the band's own path would run downhill throughout. Nothing is relaxed in a field, so it only estimates the intrinsic coercive field. Real films switch by nuclei and moving walls, at lower fields. The free path holds no atoms, and its barrier depends on the cell's size. It was searched with PET-MAD, on which its way between the saddles rests. The other methods have only the saddle that is highest in the main one.", "known_errors": ["The checks against measurements give mean differences, for r²SCAN+rVV10 unless another method is named. Our marks were set beforehand. A value's is in brackets, and changes between compositions or stresses have to be within 50% of their size, with 80% going the right way.", "The polarisation by the tetragonal route, against spontaneous ones inferred from Y-doped HfO2 films: 12% off on 3 values (mark 20%). This met our marks.", "That polarisation, against √3 times the remanent one of (111) HfO2 films with Ce, Y or Zr: 2.1 times as large on 5 values (mark 20%); the changes are 46% off; 2 of 2 go the right way. This missed our marks. A remanent value counts only the part of a film that is polar and switches.", "The steepest slope of a uniform reversal's energy against its polarisation, on the route where it's least, against the coercive fields along c of (111) HfO2 films with Ce, Y or Zr: 7.7 times as large on 5 values (mark 50%). This missed our marks. Films switch by nuclei and moving walls.", "Barriers have no measured values. Other dopants weren't checked, nor the effects of vacancies or strain.", "VASP's r²SCAN+rVV10 differs by 4% on 22 barriers (of 74 meV per formula unit on average).", "In undoped crystals, on 24 barriers (of 106 meV per formula unit on average), the differences from the RPA are 5% for r²SCAN+rVV10, 7% for r²SCAN, 5% for PBEsol, 9% for LDA and 12% for HSE06.", "The free path is searched twice, the second time harder, and the lower sound one is kept. ", "Our DFT code warns that the Berry phases' mesh is coarse, but 2×2×4 k-points changed 15 polarisations by 0.3% at most.", "Another quasi-random arrangement of the dopants changed 48 uniform barriers by 11% on average, and 37 meV per formula unit at most."], "doubts": ["Some of these results are doubtful; see the notes after them."], "starting_state": {"r²SCAN+rVV10": {"a_b_c_A": [5.349, 5.141, 5.156], "volume_per_cation_site_A3": 35.45, "by_element": {"La": {"coordination": 6.8, "bond_A": 2.388, "bader_charge_e": 2.16}, "Zr": {"coordination": 6.5, "bond_A": 2.145, "bader_charge_e": 2.68}, "W": {"coordination": 5.2, "bond_A": 1.907, "bader_charge_e": 3.1}, "O": {"coordination": 3.1, "bond_A": 2.129, "bader_charge_e": -1.32}}, "mean_anion_shifts_from_fluorite_A": {"tetragonal_along_a": 0.359, "polar_along_c": 0.255, "antipolar_along_c": 0.252}}, "gap_eV": {"r²SCAN+rVV10": 2.91, "HSE06": 3.94}}, "uniform_reversal": {"by the tetragonal structure": {"motion": "The threefold oxygens go back through their fluorite sites, and the same layers end polar.", "barrier_meV_per_formula_unit": {"r²SCAN+rVV10": 7.1, "PBEsol": 8.4, "LDA": 10.5, "HSE06": 1.8}, "HSE06_along_the_band": {"about": "The r²SCAN+rVV10 top is image 2, where the start is 0. HSE06 was run on each inner image whose r²SCAN+rVV10 energy over the start is positive and exceeds 80% of HSE06's at that top, and its highest counts as its top. Its own path wasn't relaxed.", "energy_by_image_meV_per_formula_unit": {"1": 1.5, "2": 1.8, "3": -1.6}}, "polarisation_uC_per_cm2": {"r²SCAN+rVV10": 39.5, "PBEsol": 40.1, "LDA": 47.3}, "steepest_slope_as_a_field_there_and_back_MV_per_cm": {"r²SCAN+rVV10": [8.2, 9.6], "PBEsol": [7.7, 9.5], "LDA": [10.3, 11.8]}, "reversed_state's_energy_meV_per_formula_unit": {"r²SCAN+rVV10": -10.4, "PBEsol": -9.0, "LDA": -4.4}, "r²SCAN+rVV10": {"tetragonal_minimum": "a distorted one, in which only 62% of the Hf and Zr that could have eight bonds keep them", "note": "A structure on the way lies below both polar states, so they're only metastable against it.", "anions'_mean_travel_against_the_cations_A": 0.448, "effective_charge_of_an_anion_over_that_travel_e": -1.95, "images": {"charge_switched_uC_per_cm2": [0.0, 6.1, 11.0, 20.0, 29.4, 38.7, 46.8, 53.2, 60.2, 66.2, 70.5, 74.5, 79.0], "energy_meV_per_formula_unit": [0.0, 4.7, 7.0, 2.3, -8.4, -27.5, -36.1, -29.5, -16.9, -8.0, -5.2, -7.6, -10.4], "largest_force_left_eV_per_A": 0.04}}, "top": {"r²SCAN+rVV10": {"a_b_c_A": [5.374, 5.158, 5.16], "volume_per_cation_site_A3": 35.76, "by_element": {"La": {"coordination": 6.9, "bond_A": 2.4, "bader_charge_e": 2.16}, "Zr": {"coordination": 6.3, "bond_A": 2.138, "bader_charge_e": 2.68}, "W": {"coordination": 4.7, "bond_A": 1.861, "bader_charge_e": 3.11}, "O": {"coordination": 2.9, "bond_A": 2.116, "bader_charge_e": -1.32}}, "mean_anion_shifts_from_fluorite_A": {"tetragonal_along_a": 0.354, "polar_along_c": 0.191, "antipolar_along_c": 0.178}}, "gap_eV": {"r²SCAN+rVV10": 2.93, "HSE06": 3.97}}}, "with the layers changing roles": {"motion": "The spacer layers turn polar as the polar ones turn into spacers. Halfway is the Pbcn structure, or the tetragonal one where the antipolar shift vanishes.", "no_band_to_a_reversed_state": "In r²SCAN+rVV10 the reversed state relaxed to a structure nearer to the tetragonal phase. It ended 0.30 Å rms from the pure tetragonal phase, with 1 atom over 0.7 Å from its sites, and 21% of the way to the polar phase."}, "across the cation planes": {"motion": "The threefold oxygens go on through a plane of cations, by the Pbcm structure. That moves charge the opposite way to the other two routes.", "barrier_meV_per_formula_unit": {"r²SCAN+rVV10": 141.7, "r²SCAN": 153.7, "PBEsol": 140.2, "LDA": 138.8, "HSE06": 170.9}, "polarisation_uC_per_cm2": {"r²SCAN+rVV10": 73.8, "r²SCAN": 75.7, "PBEsol": 73.9, "LDA": 74.3}, "steepest_slope_as_a_field_there_and_back_MV_per_cm": {"r²SCAN+rVV10": [14.6, 17.5], "r²SCAN": [15.3, 19.0], "PBEsol": [15.1, 18.4], "LDA": [15.9, 17.4]}, "reversed_state's_energy_meV_per_formula_unit": {"r²SCAN+rVV10": -3.7, "r²SCAN": -5.3, "PBEsol": -4.1, "LDA": -2.9}, "r²SCAN+rVV10": {"anions'_mean_travel_against_the_cations_A": 0.808, "effective_charge_of_an_anion_over_that_travel_e": -2.02, "images": {"charge_switched_uC_per_cm2": [0.0, 8.1, 18.3, 31.6, 47.5, 65.3, 83.3, 96.1, 110.3, 123.0, 132.6, 140.2, 147.7], "energy_meV_per_formula_unit": [0.0, 6.6, 29.7, 70.7, 115.8, 137.6, 141.2, 133.4, 100.1, 56.4, 22.1, 2.5, -3.7], "largest_force_left_eV_per_A": 0.08}}, "top": {"r²SCAN+rVV10": {"a_b_c_A": [5.339, 5.053, 5.13], "volume_per_cation_site_A3": 34.6, "by_element": {"La": {"coordination": 6.9, "bond_A": 2.406, "bader_charge_e": 2.14}, "Zr": {"coordination": 6.2, "bond_A": 2.136, "bader_charge_e": 2.67}, "W": {"coordination": 5.9, "bond_A": 1.958, "bader_charge_e": 3.1}, "O": {"coordination": 3.0, "bond_A": 2.123, "bader_charge_e": -1.31}}, "mean_anion_shifts_from_fluorite_A": {"tetragonal_along_a": 0.381, "polar_along_c": 0.715, "antipolar_along_c": 0.709}}, "gap_eV": {"r²SCAN+rVV10": 2.53, "HSE06": 3.59}}}}, "easiest_uniform_route": {"r²SCAN+rVV10": "by the tetragonal structure", "PBEsol": "by the tetragonal structure", "LDA": "by the tetragonal structure", "HSE06": "by the tetragonal structure"}, "lowest_free_path_found": {"search": "PET-MAD relaxed 8 paths, towards 2 reversed states. The one that was kept, by its r²SCAN+rVV10 top, began as the route by the tetragonal structure, taken as a moving front. It has 2 high summits in PET-MAD, of which r²SCAN+rVV10 refined 1.", "barrier_meV_per_formula_unit": {"r²SCAN+rVV10": 4.0, "r²SCAN": 0.7, "PBEsol": 4.7, "LDA": 5.4}, "note": "Its rows of oxygen are in step at its top, as at a saddle of uniform reversal, though a single atom can lead the motion there. That top is lower than the bands above found.", "PET-MAD": {"deepest_well_on_the_way_under_both_polar_states_meV_per_formula_unit": 16}, "r²SCAN+rVV10": {"barrier_eV_per_cell": 0.13, "rows_of_oxygen_at_the_top": {"under a fifth of the way": 8, "on their way": 0, "over four fifths of the way": 0}}, "top": {"r²SCAN+rVV10": {"a_b_c_A": [5.375, 5.156, 5.159], "volume_per_cation_site_A3": 35.74, "by_element": {"La": {"coordination": 6.8, "bond_A": 2.393, "bader_charge_e": 2.16}, "Zr": {"coordination": 6.3, "bond_A": 2.14, "bader_charge_e": 2.68}, "W": {"coordination": 4.8, "bond_A": 1.868, "bader_charge_e": 3.1}, "O": {"coordination": 3.0, "bond_A": 2.119, "bader_charge_e": -1.32}}, "mean_anion_shifts_from_fluorite_A": {"tetragonal_along_a": 0.366, "polar_along_c": 0.222, "antipolar_along_c": 0.214}}, "gap_eV": {"r²SCAN+rVV10": 2.91, "HSE06": 3.95}}}, "changes": {"from": "ZrO2, stress-free", "the barrier to uniform reversal by the tetragonal structure, in meV per formula unit": {"r²SCAN+rVV10": -35.1, "PBEsol": -33.1, "LDA": -28.5, "HSE06": -39.3, "methods_agree_on_the_sign": "yes among these, but there is no value in r²SCAN"}, "the barrier to uniform reversal across the cation planes, in meV per formula unit": {"r²SCAN+rVV10": 12.6, "r²SCAN": 11.3, "PBEsol": 5.4, "LDA": 8.1, "HSE06": 7.1, "methods_agree_on_the_sign": "yes"}, "the barrier on the lowest free path found, in meV per formula unit": {"r²SCAN+rVV10": -38.2, "r²SCAN": -40.1, "PBEsol": -36.9, "LDA": -32.9, "methods_agree_on_the_sign": "yes"}, "the polarisation that reverses by the tetragonal structure, in μC/cm²": {"r²SCAN+rVV10": -14.2, "PBEsol": -14.4, "LDA": -9.1, "methods_agree_on_the_sign": "yes among these, but there is no value in r²SCAN"}, "the polarisation that reverses across the cation planes, in μC/cm²": {"r²SCAN+rVV10": 7.3, "r²SCAN": 7.9, "PBEsol": 7.7, "LDA": 8.2, "methods_agree_on_the_sign": "yes"}}, "r²SCAN+rVV10_structure_at_the_top_by_the_tetragonal_structure": {"cell_A": [[10.748, 0.0, 0.0], [0.0, 10.316, 0.0], [0.0, 0.0, 10.319]], "fractional_positions": {"La": "0.0103 0.0006 0.9975; 0.5001 0.4945 0.5089; 0.4890 0.7536 0.7565; 0.7506 0.5034 0.2586", "Zr": "0.0040 0.0041 0.5093; 0.9837 0.2435 0.2552; 0.9930 0.2490 0.7510; 0.0126 0.5060 0.0019; 0.0029 0.5149 0.5121; 0.9863 0.7517 0.2633; 0.9867 0.7439 0.7534; 0.2230 0.9985 0.2617; 0.2381 0.0099 0.7506; 0.2619 0.2470 0.9927; 0.2597 0.2298 0.5046; 0.2339 0.5138 0.7502; 0.2710 0.7483 0.0150; 0.2575 0.7404 0.4992; 0.5256 0.0085 0.0031; 0.4965 0.9926 0.5002; 0.4885 0.2426 0.7576; 0.5120 0.5127 0.9982; 0.4995 0.7490 0.2454; 0.7461 0.0033 0.2570; 0.7365 0.0150 0.7448; 0.7707 0.2454 0.9993; 0.7705 0.2508 0.5134; 0.7391 0.5085 0.7602; 0.7653 0.7396 0.0002; 0.7529 0.7507 0.5037", "W": "0.2231 0.4984 0.2569; 0.5056 0.2364 0.2511", "O": "0.1545 0.1481 0.1380; 0.0993 0.1331 0.3845; 0.1407 0.1373 0.6260; 0.1269 0.1539 0.8700; 0.0724 0.4108 0.1792; 0.1813 0.3930 0.4003; 0.0832 0.3996 0.6572; 0.1765 0.4027 0.9162; 0.1608 0.6254 0.1427; 0.1047 0.6286 0.3827; 0.1296 0.6459 0.6329; 0.1071 0.6389 0.8865; 0.0926 0.8773 0.1656; 0.1538 0.8871 0.4166; 0.0685 0.9072 0.6736; 0.1912 0.8878 0.9007; 0.4070 0.1461 0.1381; 0.3417 0.0800 0.3919; 0.3922 0.1240 0.6252; 0.3657 0.1067 0.8818; 0.3097 0.3880 0.1606; 0.4158 0.3095 0.3809; 0.3301 0.3577 0.6540; 0.4253 0.3458 0.9248; 0.4076 0.6268 0.1219; 0.3368 0.5966 0.3576; 0.3588 0.6177 0.6272; 0.3559 0.6046 0.8871; 0.3307 0.8580 0.1832; 0.4255 0.8251 0.4246; 0.3207 0.8761 0.6392; 0.4273 0.8532 0.9517; 0.6489 0.1460 0.1309; 0.5885 0.1237 0.3602; 0.6438 0.1541 0.6250; 0.6128 0.1407 0.8763; 0.5583 0.3820 0.1720; 0.6588 0.3665 0.4167; 0.5801 0.4026 0.7050; 0.6816 0.4038 0.9412; 0.6393 0.6460 0.1243; 0.6112 0.6528 0.3799; 0.6516 0.6356 0.6305; 0.6217 0.6308 0.8847; 0.5811 0.9116 0.1716; 0.6669 0.9080 0.4205; 0.5790 0.9266 0.6626; 0.6717 0.9021 0.9131; 0.8882 0.1107 0.1430; 0.8504 0.1268 0.3816; 0.8946 0.1191 0.6289; 0.8572 0.1231 0.8670; 0.8489 0.3453 0.1473; 0.9221 0.3665 0.4095; 0.8362 0.3606 0.6650; 0.9345 0.3500 0.9107; 0.9098 0.6284 0.1260; 0.8685 0.6333 0.3956; 0.8890 0.6143 0.6383; 0.8632 0.5992 0.8865; 0.8278 0.8540 0.1594; 0.9068 0.8761 0.3981; 0.8262 0.8620 0.6546; 0.9079 0.8369 0.9010"}}, "notes_on_the_results": {"doubts": ["In r²SCAN, the reversed state of the route by the tetragonal structure relaxed to a structure nearer to the Pbcn phase. It ended 0.32 Å rms from the pure Pbcn phase, with 1 atom over 0.7 Å from its sites, and 41% of the way to the tetragonal phase.", "In r²SCAN+rVV10 the band by the tetragonal structure passes through a structure 26 meV per formula unit below both polar states. The barrier that is given counts from the start, and the climb out of that structure is larger.", "The free path reaches the same state as the route by the tetragonal structure over a lower top whose rows are also in step, so that band's barrier may be only an upper bound. The rest of the free path needn't be uniform, though.", "In PET-MAD the free path passes through a structure 16 meV per formula unit below both polar states. The barrier that is given counts from the start, and the climb out of that structure is larger.", "The structure found as the free path's top lies no higher than an end of its path in HSE06 (-1.2 meV per formula unit), so it's no top there, and isn't given as a barrier."]}, "run_times": ["tighter r²SCAN+rVV10 relaxations of the phases in our DFT code, 11 runs (96 atoms): 49 to 149 s each on 8 vCPUs (AMD EPYC 9755, Intel Xeon 6975P-C).", "one route's r²SCAN+rVV10 relaxations and elastic bands in our DFT code, with starts and steps from PET-MAD, 4 runs (96 atoms): 321 to 1,456 s each on 8 vCPUs (AMD EPYC 9755).", "a search for paths with PET-MAD, and its r²SCAN+rVV10 saddles in our DFT code, 2 runs (96 atoms): 834 to 1,444 s each on 16 vCPUs (AMD EPYC 9755).", "r²SCAN+rVV10 single points in our DFT code, with a search for lower electronic states and Bader charges (96 atoms): 1,828 s on 8 vCPUs (AMD EPYC 9755).", "the phases, bands and saddle relaxed again in r²SCAN, in our DFT code, with steps from PET-MAD (96 atoms): 1,341 s on 8 vCPUs (AMD EPYC 9755).", "tighter r²SCAN relaxations of the phases in our DFT code (96 atoms): 316 s on 8 vCPUs (AMD EPYC 9755).", "r²SCAN single points in our DFT code, with a search for lower electronic states (96 atoms): 592 s on 8 vCPUs (AMD EPYC 9755).", "the phases, bands and saddle relaxed again in PBEsol, in our DFT code, with steps from PET-MAD (96 atoms): 1,589 s on 8 vCPUs (AMD EPYC 9755).", "tighter PBEsol relaxations of the phases in our DFT code (96 atoms): 193 s on 8 vCPUs (AMD EPYC 9755).", "PBEsol single points in our DFT code, with a search for lower electronic states (96 atoms): 173 s on 8 vCPUs (AMD EPYC 9755).", "the phases, bands and saddle relaxed again in LDA, in our DFT code, with steps from PET-MAD (96 atoms): 1,439 s on 8 vCPUs (AMD EPYC 9755).", "tighter LDA relaxations of the phases in our DFT code (96 atoms): 183 s on 8 vCPUs (AMD EPYC 9755).", "LDA single points in our DFT code, with a search for lower electronic states (96 atoms): 147 s on 8 vCPUs (AMD EPYC 9755).", "HSE06 single points in our DFT code, with a search for lower electronic states, 2 runs (96 atoms): 29 to 55 s each on one H100.", "r²SCAN+rVV10 single points in our DFT code, with a search for lower electronic states and Berry phases (96 atoms): 1,234 s on 8 vCPUs (AMD EPYC 9755).", "r²SCAN single points in our DFT code, with a search for lower electronic states and Berry phases (96 atoms): 655 s on 8 vCPUs (AMD EPYC 9755).", "PBEsol single points in our DFT code, with a search for lower electronic states and Berry phases (96 atoms): 505 s on 8 vCPUs (AMD EPYC 9755).", "LDA single points in our DFT code, with a search for lower electronic states and Berry phases (96 atoms): 343 s on 8 vCPUs (AMD EPYC 9755).", "r²SCAN+rVV10 single points in our DFT code, with a search for lower electronic states (96 atoms): 245 s on 8 vCPUs (AMD EPYC 9755)."]}